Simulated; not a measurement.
{"title": "On chlorinated monoclinic HfO₂(-111), with 9.2 Cl per nm², one Hf atom takes 2 CH₃ in exchange for the surface's halide", "sort": "ligand exchange", "process": "A model of a step in thermal atomic layer etching. Materials and reagents are varied systematically, so this pair needn't be a known or workable etch.", "surface": "chlorinated monoclinic HfO₂(-111), with 9.2 Cl per nm². The reacting atom is one of the top Hf atoms, chosen for its bonds to Cl. As prepared it has 4 O and 3 Cl as neighbours, of which no Cl is terminal. But the starting surface here is a rebuilt form that a search found, 0.76 eV below the prepared one in r²SCAN+rVV10, in which the Hf atom has already come out onto the surface, 3.2 Å from its site, and has 5 Cl and 1 O as neighbours. Some O and Cl have also changed sites.", "notation": "Each energy is that of its equation's right side less the left, so it's negative where energy is released. What isn't in square brackets is a gas.", "series": [{"series": "On chlorides, heavier halides and chlorinated surfaces, a metal atom takes 2 CH₃ in exchange for the surface's halide", "what_changes": "the surface", "here": "chlorinated monoclinic HfO₂(-111), with 9.2 Cl per nm²"}, {"series": "On surfaces of HfO₂ that end in a halide, a metal atom takes 2 CH₃ in exchange for the surface's halide", "what_changes": "the face or the site", "here": "chlorinated monoclinic HfO₂(-111), with 9.2 Cl per nm²"}, {"series": "On chlorinated monoclinic HfO₂(-111), with 9.2 Cl per nm², one Hf atom takes 2 of an anionic ligand in exchange for the surface's halide", "what_changes": "the ligand", "here": "CH₃"}, {"series": "On chlorinated monoclinic HfO₂(-111), with 9.2 Cl per nm², one Hf atom takes one CH₃ after another", "what_changes": "their number", "here": 2}], "method": {"slab": "The slab was cut from the bulk crystal, with 3 trilayers, of which the lowest is held. Some of the top layer's O were each exchanged for two Cl, at places that were sought with the learned potential PET-MAD and ranked in r²SCAN+rVV10. Its back has the same ending, which is held too. For this record DFT relaxed all but the 42 held atoms of the slab's 120 (Hf₃₆O₆₀Cl₂₄), in a periodic cell of 11.87 by 12.09 Å at 114° (1.31 nm²) that is 30 Å high.", "dft": "Plane-wave PAW DFT in our DFT code, with a cutoff of 570 eV (around which the plane waves fade out), the Γ point alone, Gaussian smearing of 0.02 eV and a dipole correction. Each gas is one molecule in a box, at the same cutoff. Structures were converged on r²SCAN+rVV10's own forces, to 0.03 eV/Å unless a doubt says otherwise, by our optimiser, in which a learned potential only chooses the next point. Each energy is then a single point with a search for lower electronic states, magnetic ones included. The values in HSE06-D3(BJ), rev-vdW-DF2, RPBE and ωB97M-V are such single points on r²SCAN+rVV10's structures, and not those methods' own minima or saddles. RPBE has no dispersion term, so can put a state that dispersion binds, as it does a large adsorbed molecule, far too high.", "search": "Each changed surface was searched with the potential PET-MAD-S 1.6, learned from r²SCAN without spin, with D3(BJ) added, in 288 to 528 relaxations from random starts, short hot dynamics, ligands placed anew and hops of anions. Only forms in which every ligand is whole and bonded to the reacting atom, and no other metal atom has moved by over 1.6 Å, were counted. Those counts include a deeper search, from new starts and with more moves of anions, for the starting surface, the surface with 1 CH₃ on its Hf atom and 1 Cl fewer, the surface with 2 CH₃ on its Hf atom and 2 Cl fewer and the surface without its Hf atom and 4 Cl. The prepared surface stays the start unless DFT puts another form over 0.1 eV lower. The vacancy was also searched without the limit on moves, which gained 0.1 eV at most. More starts were then made from these states' forms and their relatives' (with other ligands, or more or fewer, on this slab or a like one), and most were first relaxed and ranked with a second learned potential. Such a start led DFT to the given form of [the starting surface], [the surface with 1 CH₃ on its Hf atom and 1 Cl fewer] and [the surface with 2 CH₃ on its Hf atom and 2 Cl fewer]. This record's counts and times leave out that ranking, and the starts that weren't kept. Molecules' shapes and spins were searched with the learned potential OrbMol-v2. DFT relaxed the lowest one or few of each, and its own lowest is given. A lower form may exist."}, "known_errors": ["This sort missed our check against the temperatures at which chlorosilanes and TiCl₄ begin to etch fluoride powders, which tests only an order. Over 17 cases, the energy of an atom's whole removal from one flat face in r²SCAN+rVV10 put 28 of 38 like pairs (74%) in the measured order, where the mark was 75% and chance gives 50%. Those cases rest on seven slabs, and no other ligand or sort of surface was tested.", "A search with twice the effort and another seed led DFT to a form of one of the changed surfaces over 0.1 eV lower in 11 of 46 repeated cases (by up to 1.33 eV). Those repeats were made without any deeper search. On halides, slabs with 1.5 to 2.1 times the atoms changed 12 cases' energies by 0.076 eV on average (2.1% of their mean size), and by at most 0.22. VASP, on the same structures and where it found the same total moments, changed 26 cases' energies by 0.035 eV on average (1.3% of their mean size), and by at most 0.18. A finer k-mesh changed 24 cases' energies by 0.007 eV on average (0.2% of their mean size), and by at most 0.08.", "With two or more ligands on the atom, one search alone can miss a far lower form. ", "Molecules and crystals passed our check of the changes between like cases, against measured or tabulated enthalpies, which include the vibrations that these energies lack. r²SCAN+rVV10's mean errors, with their shares of the enthalpies' mean size, were 0.17 eV (5%) for 19 sublimations of halides, 0.10 eV (9%) for 13 gaseous dimers and adducts, 0.31 eV (33%) for 9 gas reactions that each exchange two to four F for Cl (half of it from InF₃ alone) and 0.33 eV (35%) for 4 reactions that form gaseous acetylacetonates. In the first two groups its values mostly lie above the enthalpies. On r²SCAN+rVV10's structures the four shares were 4, 8, 50 and 52% in HSE06-D3(BJ); 11, 10, 39 and 46% in rev-vdW-DF2; 43, 42, 41 and 53% in RPBE; 4, 5, 35 and 24% in ωB97M-V.", "Energies are electronic ones, extrapolated to no smearing, with no zero-point, thermal or entropy terms and no spin–orbit coupling. They hold for this slab and coverage, and the slab's size wasn't varied for this case.", "These are differences between minima. No barrier was calculated, nor any decomposition of the ligands, and each gas is the one written molecule, though some would condense or form larger ones."], "doubts": ["Its Cl are crowded, as close as about 3 Å, so taking one off also releases strain."], "values": [{"quantity": "energy to take up the last ligand from its acid", "definition": "[the surface with 1 CH₃ on its Hf atom and 1 Cl fewer] + CH₄ → [the surface with 2 CH₃ on its Hf atom and 2 Cl fewer] + HCl", "eV": {"r²SCAN+rVV10": 2.21, "HSE06-D3(BJ)": 2.18, "rev-vdW-DF2": 2.14, "RPBE": 2.12, "ωB97M-V": 2.14}, "agreement": "The 4 methods with dispersion agree on the sign, and span 0.07 eV, or 3% of r²SCAN+rVV10's value. RPBE, without dispersion, has the same sign as r²SCAN+rVV10."}, {"quantity": "energy for the atom to leave with its ligands", "definition": "[the surface with 2 CH₃ on its Hf atom and 2 Cl fewer] → [the surface without its Hf atom and 4 Cl] + HfCl₂(CH₃)₂", "eV": {"r²SCAN+rVV10": 2.37, "HSE06-D3(BJ)": 2.58, "rev-vdW-DF2": 1.92, "RPBE": 0.08, "ωB97M-V": 2.61}, "agreement": "The 4 methods with dispersion agree on the sign, and span 0.69 eV, or 29% of r²SCAN+rVV10's value. RPBE, without dispersion, has the same sign as r²SCAN+rVV10."}, {"quantity": "energy for the atom to leave as its plain halide", "definition": "[the starting surface] → [the surface without its Hf atom and 4 Cl] + HfCl₄", "eV": {"r²SCAN+rVV10": 2.27, "HSE06-D3(BJ)": 2.53, "rev-vdW-DF2": 1.85, "RPBE": 0.02, "ωB97M-V": 2.51}, "agreement": "The 4 methods with dispersion agree on the sign, and span 0.68 eV, or 30% of r²SCAN+rVV10's value."}, {"quantity": "energy of the whole removal from this site", "definition": "[the starting surface] + 2 CH₄ → [the surface without its Hf atom and 4 Cl] + HfCl₂(CH₃)₂ + 2 HCl", "eV": {"r²SCAN+rVV10": 6.59, "HSE06-D3(BJ)": 6.73, "rev-vdW-DF2": 6.02, "RPBE": 4.15, "ωB97M-V": 6.69}, "agreement": "The 4 methods with dispersion agree on the sign, and span 0.71 eV, or 11% of r²SCAN+rVV10's value. RPBE, without dispersion, has the same sign as r²SCAN+rVV10."}], "notes": ["In the search for the surface with 2 CH₃ on its Hf atom and 2 Cl fewer, the learned potential met a form 0.87 eV below the given one, in which a ligand broke up or bonded to another atom than a metal's, and which DFT didn't calculate. That potential is unreliable where electrons pass to such a metal: it put a hydride on ZrF₄ 2.2 eV lower with its H moved to an F, which in r²SCAN+rVV10 is 2.7 eV higher.", "With 2 CH₃, a form with a ligand on a neighbouring atom may lie lower.", "Around the vacancy, 1 of the surface's own O has changed site. That state's energy includes this, on which the methods can differ much."], "states": {"about": "All of these are r²SCAN+rVV10's, unless a key names another method. An atom's number is its place in the cell, and a bonded neighbour is any atom within about 1.3 times the sum of the covalent radii. A slab's gap and edges are those of the whole thin slab at its k-points, surface states and underside included, so they aren't the material's own. Where a molecule has no bound empty level, its LUMO is a state of its box. The dipole is the whole cell's, and is positive where its positive end is on top. Numbers differ from state to state. Positions are those of the reacting atom, its ligands and their bonded neighbours, or of the atoms around a vacancy, with the vacuum along +z.", "each": [{"state": "the starting surface", "formula": "Hf₃₆O₆₀Cl₂₄", "other_starts_relaxed_by_dft_lie_higher_by_eV": [0.72, 0.72, 0.75, 0.76], "bonded_neighbours_Å": {"Hf107": "O104 2.06, Cl109 2.29, Cl110 2.34, Cl120 2.50, Cl114 2.52, Cl116 2.86"}, "bonds_that_tie_it_to_the_surface_Å": {"Hf107": [2.06, 2.5, 2.52, 2.86]}, "bader_charges_e": {"Hf107": 2.5}, "gap_eV": {"r²SCAN+rVV10": 3.55, "HSE06-D3(BJ)": 4.51}, "band_edges_from_the_vacuum_eV": {"r²SCAN+rVV10": {"highest_filled": -7.9, "lowest_empty": -4.36}, "HSE06-D3(BJ)": {"highest_filled": -8.5, "lowest_empty": -4.0}}, "dipole_e_Å": -0.1, "positions_Å": "O104 6.71 9.08 15.71; Hf107 6.29 8.54 17.65; Cl109 7.94 8.76 19.23; Cl110 4.61 7.65 19.00; Cl114 7.03 6.25 16.92; Cl116 3.93 8.69 16.04; Cl120 5.54 10.93 17.63"}, {"state": "the surface with 1 CH₃ on its Hf atom and 1 Cl fewer", "formula": "Hf₃₆CH₃O₆₀Cl₂₃", "other_starts_relaxed_by_dft_lie_higher_by_eV": [0.68, 0.75, 0.75, 0.95, 0.99, 0.99, 0.99], "bonded_neighbours_Å": {"Hf107": "O104 2.07, C120 2.15, Cl110 2.34, Cl119 2.51, Cl113 2.52, Cl115 2.92"}, "bonds_that_tie_it_to_the_surface_Å": {"Hf107": [2.07, 2.51, 2.52, 2.92]}, "ligands'_bonds_to_metal_atoms_Å": ["CH₃: C120–Hf107 2.15"], "rise_from_its_starting_place_Å": 0.0, "bader_charges_e": {"Hf107": 2.45, "C120": -0.55, "sum over the ligands": -0.46}, "gap_eV": {"r²SCAN+rVV10": 3.31, "HSE06-D3(BJ)": 4.26}, "dipole_e_Å": 0.02}, {"state": "the surface with 2 CH₃ on its Hf atom and 2 Cl fewer", "formula": "Hf₃₆C₂H₆O₆₀Cl₂₂", "other_starts_relaxed_by_dft_lie_higher_by_eV": [0.66, 0.66, 0.66, 1.07, 1.07, 1.07, 1.18], "bonded_neighbours_Å": {"Hf107": "O104 2.10, C119 2.16, C123 2.19, Cl118 2.51, Cl112 2.52, Cl114 2.99"}, "bonds_that_tie_it_to_the_surface_Å": {"Hf107": [2.1, 2.51, 2.52, 2.99]}, "ligands'_bonds_to_metal_atoms_Å": ["CH₃: C119–Hf107 2.16", "CH₃: C123–Hf107 2.19"], "rise_from_its_starting_place_Å": 0.03, "bader_charges_e": {"Hf107": 2.41, "C119": -0.55, "C123": -0.52, "sum over the ligands": -1.01}, "gap_eV": {"r²SCAN+rVV10": 3.02, "HSE06-D3(BJ)": 3.98}, "band_edges_from_the_vacuum_eV": {"r²SCAN+rVV10": {"highest_filled": -6.96, "lowest_empty": -3.94}, "HSE06-D3(BJ)": {"highest_filled": -7.56, "lowest_empty": -3.58}}, "dipole_e_Å": 0.19, "positions_Å": "O104 6.69 9.09 15.65; Hf107 6.42 8.59 17.67; Cl112 7.09 6.27 16.94; Cl114 3.89 8.74 16.08; Cl118 5.60 10.96 17.64; C119 7.96 8.75 19.19; H120 8.01 9.76 19.60; H121 8.96 8.48 18.84; H122 7.69 8.07 20.01; C123 4.80 7.75 18.89; H124 5.28 7.21 19.71; H125 4.21 8.56 19.34; H126 4.10 7.07 18.41"}, {"state": "CH₄", "formula": "CH₄", "bonded_neighbours_Å": {"H1": "C2 1.09"}, "bader_charges_e": {"H1": -0.01, "C2": 0.02}}, {"state": "HCl", "formula": "HCl", "bonded_neighbours_Å": {"H1": "Cl2 1.28"}, "bader_charges_e": {"H1": 0.29, "Cl2": -0.29}}, {"state": "the surface without its Hf atom and 4 Cl", "formula": "Hf₃₅O₆₀Cl₂₀", "other_starts_relaxed_by_dft_lie_higher_by_eV": [0.0, 0.34, 0.34, 0.5], "bonded_neighbours_Å": {"Cl115": "Hf94 2.48, Hf101 2.60", "O104": "Hf88 1.93, Hf101 1.98", "Hf101": "O104 1.98, O98 1.98, O77 2.00, O93 2.15, O87 2.29, Cl115 2.60", "Hf94": "O99 2.06, O85 2.11, O82 2.12, O93 2.16, O73 2.22, Cl115 2.48, Cl111 2.68", "Cl108": "Hf59 2.53, Hf89 2.55", "Cl109": "Hf95 2.54, Hf100 2.62", "Hf89": "O105 2.04, O80 2.05, O85 2.20, O83 2.25, O71 2.34, Cl114 2.38, Cl108 2.55", "Hf88": "O104 1.93, O84 2.08, O92 2.14, O79 2.20, O72 2.24, O87 2.26, Cl113 2.69"}, "gap_eV": {"r²SCAN+rVV10": 3.48, "HSE06-D3(BJ)": 4.45}, "dipole_e_Å": 0.34, "positions_Å": "Hf88 2.24 9.04 14.48; Hf89 7.80 5.41 14.71; Hf94 8.46 9.37 14.71; Hf101 5.12 10.62 14.81; O104 3.85 9.27 15.52; Cl108 5.81 6.82 13.96; Cl109 3.71 5.14 16.27; Cl115 6.57 9.03 16.29"}, {"state": "HfCl₂(CH₃)₂", "formula": "HfC₂H₆Cl₂", "bonded_neighbours_Å": {"Hf1": "C4 2.17, C8 2.17, Cl2 2.32, Cl3 2.32"}, "bader_charges_e": {"Hf1": 2.31, "Cl2": -0.65, "Cl3": -0.65, "C4": -0.54, "C8": -0.54}, "homo_lumo_gap_eV": {"r²SCAN+rVV10": 5.06, "HSE06-D3(BJ)": 6.03}, "positions_Å": "Hf1 7.92 9.08 8.08; Cl2 6.59 9.47 6.21; Cl3 7.88 10.64 9.80; C4 9.97 8.83 7.42; H5 10.04 8.06 6.64; H6 10.39 9.75 7.01; H7 10.61 8.52 8.26; C8 7.41 7.14 8.89; H9 6.38 7.10 9.24; H10 7.54 6.36 8.13; H11 8.06 6.89 9.74"}, {"state": "HfCl₄", "formula": "HfCl₄", "bonded_neighbours_Å": {"Hf1": "Cl5 2.30, Cl4 2.30, Cl2 2.30, Cl3 2.30"}, "bader_charges_e": {"Hf1": 2.39, "Cl5": -0.6}}]}, "run_times": ["r²SCAN+rVV10 relaxation in our DFT code, with the learned potential PET-MAD choosing the steps, 33 runs (115 to 126 atoms): 49 to 166 s each on 16 vCPUs (AMD EPYC, AMD EPYC 9755, Intel Xeon 6975P-C).", "r²SCAN+rVV10 single point in our DFT code, with a search for lower electronic states, 33 runs (115 to 126 atoms): 109 to 507 s each on 16 vCPUs (AMD EPYC, AMD EPYC 9755, Intel Xeon, Intel Xeon 6975P-C).", "search for low forms with the learned potential PET-MAD and D3(BJ), 6 runs (115 to 126 atoms): 1,049 to 3,705 s each on 16 vCPUs (AMD EPYC, Intel Xeon).", "search for low forms with the learned potential PET-MAD and D3(BJ), 3 runs (115 to 120 atoms): 1,703 to 2,134 s each on 32 vCPUs (AMD EPYC, Intel Xeon).", "rev-vdW-DF2 single point in our DFT code, with a search for lower electronic states, 5 runs (115 to 126 atoms): 59 to 204 s each on 16 vCPUs (AMD EPYC, AMD EPYC 9755).", "RPBE single point in our DFT code, with a search for lower electronic states, 5 runs (115 to 126 atoms): 42 to 167 s each on 16 vCPUs (AMD EPYC, AMD EPYC 9755).", "HSE06-D3(BJ) single point in our DFT code, with a search for lower electronic states, 3 runs (120 to 126 atoms): 22 to 29 s each on one H100.", "ωB97M-V single point in our DFT code, with a search for lower electronic states, 3 runs (120 to 126 atoms): 75 to 78 s each on one H100.", "search for a molecule's low forms with the learned potential OrbMol-v2, 4 runs (2 to 11 atoms): 9 to 27 s each on 8 vCPUs (AMD EPYC, Intel Xeon).", "r²SCAN+rVV10 relaxation of a molecule in our DFT code, with the learned potential OrbMol-v2 choosing the steps, 4 runs (2 to 11 atoms): 12 to 23 s each on 16 vCPUs (AMD EPYC).", "r²SCAN+rVV10 single point of a molecule in our DFT code, with a search for lower electronic states, 4 runs (2 to 11 atoms): 34 to 87 s each on 8 vCPUs (AMD EPYC).", "rev-vdW-DF2 single point of a molecule in our DFT code, with a search for lower electronic states, 4 runs (2 to 11 atoms): 21 to 45 s each on 8 vCPUs (AMD EPYC).", "RPBE single point of a molecule in our DFT code, with a search for lower electronic states, 4 runs (2 to 11 atoms): 9 to 24 s each on 8 vCPUs (AMD EPYC).", "HSE06-D3(BJ) single point of a molecule in our DFT code, with a search for lower electronic states, 2 runs (2 to 5 atoms): 17 to 21 s each on 8 vCPUs (AMD EPYC).", "ωB97M-V single point of a molecule in our DFT code, with a search for lower electronic states, 2 runs (2 to 5 atoms): 60 to 72 s each on 8 vCPUs (AMD EPYC).", "HSE06-D3(BJ) single point in our DFT code, with a search for lower electronic states (115 atoms): 23 s on one H200.", "ωB97M-V single point in our DFT code, with a search for lower electronic states (115 atoms): 60 s on one H200.", "HSE06-D3(BJ) single point of a molecule in our DFT code, with a search for lower electronic states (11 atoms): 11 s on one H200.", "ωB97M-V single point of a molecule in our DFT code, with a search for lower electronic states, 2 runs (5 to 11 atoms): 16 to 17 s each on one H200.", "HSE06-D3(BJ) single point of a molecule in our DFT code, with a search for lower electronic states (5 atoms): 12 s on one H100.", "HSE06-D3(BJ) single point in our DFT code, with a search for lower electronic states (115 atoms): 547 s on 16 vCPUs (AMD EPYC).", "ωB97M-V single point in our DFT code, with a search for lower electronic states (115 atoms): 2,744 s on 16 vCPUs (AMD EPYC)."]}